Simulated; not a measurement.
{"formula": "SrSb2F12", "space_group": "P-1", "property": "point defect", "of": {"defect": "Si on Sb's site"}, "method": {"name": "r²SCAN+rVV10 supercell at one k-point, searched from several starting structures in PBEsol, relaxed in VASP, given its energies by single points in our DFT code, corrected for its size, and set against HSE06's band edges", "program": "VASP 6.6.1 for the supercells' structures, with our DFT code for their energies, our DFT code for the band edges and the permittivity, and pydefect 0.10.1 for the correction", "known_error": "Twenty-four acceptors' levels were 0.26 eV from measured ones on average, and mostly too deep, and localised holes were up to 0.8 eV too deep; formation energies were 0.5 eV off for Schottky and Frenkel pairs, nearly all in halides, and a like calculation of neutral oxygen vacancies was 0.8 eV off. All those tests but the oxygen vacancies' had VASP's energies for the supercells, and not our DFT code's. The cells weren't relaxed again in our DFT code, which would usually change the energies only slightly. A capture's relaxation and emission peak are more sensitive to that."}, "notes": ["Charges from +1 to −1 were calculated, in a supercell of 60 atoms whose images lie 9.6 Å apart. There, at one mean-value k-point, away from Γ, VASP relaxed ten defect structures with PBEsol, and then, with r²SCAN+rVV10, the best at each charge that the defect held. A relaxation stops, often at its first step in the second functional, once it is predicted to gain under 4 meV more in the first or 8 meV in the second, and that gain is counted. One that runs out of steps may have up to 50 meV left. The size correction (after Kumagai and Oba) uses a static permittivity of 5.1 to 7.5 by axis.", "The remaining notes are on the crystal's structure and ground state.", "The gap of a halide in r²SCAN+rVV10 is typically 25 to 35% too narrow, by our tests."], "caution": "Some of these results are doubtful; see the notes after them.", "values": {"host_band_gap_eV": 7.24, "stable_charges": [0, -1], "further_charges_may_be_stable": true, "transition_levels": [{"charges": "0/-1", "above_valence_band_eV": 4.12, "below_conduction_band_eV": 3.12, "kind": "hole localised at the defect"}], "formation_energy_with_fermi_level_at_valence_band_top_eV": {"0": 0.44, "-1": 4.56}, "formation_energy_with_fermi_level_in_mid_gap_eV": 0.44, "growth_for_these_energies": {"favours_the_defect": "most", "chemical_potentials_from_elements_at_0_K_eV": {"Si": -12.64, "Sb": -9.44}, "in_equilibrium_with": ["F₂ gas at 1000 K and 1 bar", "solid SiF₄ from the Materials Project", "solid SrSiF₆ (structure by analogy)"]}, "unpaired_electrons": {"0": 1, "-1": 0}, "capture_of_a_carrier": {"charge_before": 0, "captures": "electron", "zero_phonon_line_eV": 3.12, "relaxation_energy_eV": 2.3, "mean_phonon_energy_meV": 66, "huang_rhys_factor": 34.6, "classical_barrier_to_nonradiative_capture_eV": 0.07, "emission_peak_if_radiative_eV": null, "emission_width_at_300_K_eV": null}}, "structure": {"cell": {"a": 4.785, "b": 4.815, "c": 8.762, "alpha": 100.92, "beta": 91.37, "gamma": 97.77}, "sites": [["Sr", "1a", 0, 0, 0], ["Sb", "2i", 0.4113, 0.3062, 0.7246], ["F", "2i", 0.1704, 0.9541, 0.717], ["F", "2i", 0.1295, 0.4531, 0.8615], ["F", "2i", 0.2404, 0.4049, 0.555], ["F", "2i", 0.3559, 0.3358, 0.2115], ["F", "2i", 0.3041, 0.8594, 0.3832], ["F", "2i", 0.4425, 0.7946, 0.0872]], "relaxed_in": "r²SCAN+rVV10", "starting_structure": "a guess, made by putting other elements into another crystal's structure, and relaxing or resizing it with learned potentials"}, "ground_state": {"method": "r²SCAN+rVV10", "program": "our DFT code", "energy_above_hull_meV_per_atom": 0, "magnetic_order": "none"}, "notes_on_the_results": {"notes": ["Aligned by the mean electrostatic potential, HSE06's valence-band top lies 1.13 eV below r²SCAN+rVV10's, and its conduction-band bottom 0.50 eV above r²SCAN+rVV10's, whose gap is 5.61 eV with the supercell's settings. These values leave out spin–orbit coupling, which hardly changes the ground state's gap. Unless it is said below, a deep level stays put while those edges move, so its depth changes by that edge's shift.", "The formation energies and levels are from single points in our DFT code with r²SCAN+rVV10, at the same k-point, on the structures that VASP relaxed: the perfect cell's and the defect's at charges of +1, 0 and −1, and also as the trapped hole distorts it. The elements' energies are our DFT code's too, as the chemical potentials are. The structures, the spins, the orbitals that decide which states count and the relaxation that follows a capture are VASP's. So are r²SCAN's own gap and band edges above, and the energy by which the perfect crystal traps a carrier, which therefore compares only roughly with the energies here.", "At the level (0/−1) the hole is localised on a pair of F that were 2.45 Å apart. Its energy is taken from the orbital that it empties, in the distorted cell with that orbital filled, since r²SCAN would spread it out, and moves with the valence-band top from r²SCAN to HSE06. It isn't known whether the defect can turn positive, since no starting structure put a second hole into the first one's distortion.", "At a charge of −1, it has 6 F at 1.62 to 1.80 Å, where Sb had 6 F at 1.85 to 1.95 Å, and lies 0.3 Å off the site. At a charge of 0 the defect has the localised hole. It is shared by two F, which close from 2.45 to 1.99 Å and hold 56% and 42% of its orbital.", "At a charge of 0 the defect can capture an electron from the conduction-band bottom, which frees 3.12 eV. The atoms then move, by 4.5 amu^½ Å in mass-weighted distance, and give 2.30 eV to phonons, so the emission peaks at 0.82 eV. Of that relaxation, 0.65 eV is the correction for the cell's size, mostly for the ions' polarisation beyond it. The motion and its forces are only those within the cell. By the forces that set off that motion, the phonons' mean energy is 66 meV, and so the Huang–Rhys factor is 35. That makes the band 0.92 eV wide at half its height in the cold, and 0.99 eV at 300 K. The two states' parabolas cross 0.07 eV up, which is the classical barrier to capture without light. Any error in HSE06's gap passes into these energies. Stiff modes rule the phonons' mean energy, so the Huang–Rhys factor is a lower bound. By these energies so much of what the capture frees goes to phonons that it would hardly give light, so its peak and width are only for information. The electron is taken from its band's edge, though by this method it first traps itself in this crystal, by 1.32 eV, which would lower the zero-phonon line by as much. In our tests in GaN, this method's emission peaks were 0.15 to 0.9 eV too low.", "These further numbers aren't settled. A state at a charge of +1 isn't counted, since this method can't put a further, loosely held hole on the same footing as the trapped first one. If it is counted, then by r²SCAN+rVV10's own states, at +1, 0 and −1, without the trapped one, (+1/0) lies 1.12 eV above the valence-band top.", "By this method a hole also traps itself in the perfect crystal, by 1.61 eV, so no more than the rest of its depth binds it to the defect.", "F₂ is taken as no richer than at 1000 K and 1 bar, and all else is at 0 K. With the Fermi level less than 2.68 eV below the conduction-band bottom its energy is below zero, so it would form until it had pushed the Fermi level back.", "Only the nearest neighbours are listed, so longer bonds may be left out. HSE06 often makes so wide a gap too narrow, by a few tenths of an eV or, in the widest, by over 2 eV, so levels may lie further from one edge or both than is given, and one just inside the true gap may be missed. The edges' error also passes into the formation energies of charged states, and of those with a shallow or localised carrier.", "The remaining notes are on the crystal's structure and ground state.", "The crystal's relaxation moved far from the starting structure."]}, "run_times": {"this_property": ["Our DFT code, r²SCAN single point (15 atoms, 48 k-points): 12 s on 4 vCPUs (AMD EPYC).", "Our DFT code, r²SCAN single point (15 atoms, 216 k-points): 10 s on 16 vCPUs (AMD EPYC).", "Our DFT code, r²SCAN single point with band energies (15 atoms, 48 k-points, bands at 175 k-points): 14 s on 16 vCPUs (AMD EPYC).", "Our DFT code, r²SCAN single point with band energies (15 atoms, 48 k-points, bands at 15 k-points): 13 s on 4 vCPUs (AMD EPYC).", "Our DFT code, HSE06 single point with band energies (15 atoms, 32 k-points, bands at 3 k-points): 63 s on 16 vCPUs (AMD EPYC).", "Our DFT code, r²SCAN single point with band energies (15 atoms, 96 k-points, bands at 4 k-points): 14 s on 4 vCPUs (AMD EPYC).", "Our DFT code, r²SCAN DFPT Γ-point phonons, permittivity and Born charges with their ground state (15 atoms, 48 k-points, further k-points of its own for the field's response): 33 s on 16 vCPUs (Intel Xeon).", "pydefect, finite-size charge corrections, 19 runs: 2 to 4 s each on 4 vCPUs, summing to 43 s.", "Our DFT code, r²SCAN+rVV10 single point, 5 runs (60 atoms, 1 k-point): from 12 s to 33 s (spin-polarised, charged cell) on 4 vCPUs (AMD EPYC), summing to 1.8 min.", "Our DFT code, r²SCAN+rVV10 single point with band energies, 2 runs (15 atoms, 96 k-points): 15 s (bands at 4 k-points) and 47 s (bands at 14 k-points) on 4 vCPUs.", "Its runs, timed or not, include those on the perfect crystal, and any on an element, but not those behind its hull of competing phases."]}}